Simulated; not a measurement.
{"formula": "LuCrO3", "space_group": "Pnma", "property": "lattice thermal conductivity", "of": {"temperature_K": 300}, "method": {"name": "the phonons' Boltzmann equation with three-phonon, four-phonon and isotope scattering but none by spins, and wave-like tunnelling between branches, on forces from r²SCAN+U", "program": "The DFT code, phono3py 4.13 and FourPhonon 1.3, with our own scripts for the force constants", "known_error": "In our test of r²SCAN near 300 K on 44 crystals that are bonded in three dimensions, it lay typically 13% above single crystals' measured values and 50% above polycrystals', and one in ten was off by a factor of 2. None of those was a metal or a magnet, or held hydrogen."}, "notes": ["The crystal is taken as perfectly ordered, and any mixing of its elements on one kind of site, as in a solid solution, would usually lower the conductivity, and greatly if their masses differ widely.", "The conductivity is a mean over directions, for the perfect lattice as it is at 0 K, whether or not that survives to this temperature.", "The force constants were fitted to the forces in 70 randomly displaced supercells, with Born charges found by perturbation theory with PBEsol+U, on the crystal as relaxed in that, with a U of 2.8 eV on Cr.", "The forces are those of the antiferromagnetic state that was calculated, at 0 K. Heat that the spins carry is left out, and so is their scattering of phonons. That scattering would lower the lattice's part, above all where the spins are disordered. In our test at 300 K, MnF₂, MnO and MnTe, and NiO and Fe₂O₃ with a U, came out at 0.7 to 1.4 times their measured conductivities, but Cr₂O₃ at 3.4 times.", "The strongest bonds set the cubic forces' share, which says little of a loosely held atom.", "The carriers' medians are weighted by the heat that each mode carries, and that of the free path needn't be the product of the other two. These medians follow whichever modes still carry the heat, so more scattering can raise them.", "Branches are counted from the lowest at each wavevector.", "The phonons' mesh has 315 wavevectors, and a listed mode's share of the heat is that of all its equivalent wavevectors together. The modes nearest Γ also stand for the longer waves that the mesh misses, so their shares, and those of the lowest frequencies, depend on the mesh.", "Tunnelling between branches is in the conductivity, and is left out of the shares of the heat and of the medians.", "An element's sites are numbered in the order in which the structure lists them.", "The heat capacity and the diffusivity too are the vibrations' alone.", "Wavevectors q are in the reciprocal axes of the conventional cell.", "The remaining notes are on the crystal's structure and ground state.", "In our tests on oxides, the gap in r²SCAN with a U missed measured ones by 0.5 eV on average, and was about as often too wide as too narrow.", "r²SCAN+U can choose the wrong magnetic order, or give one to a crystal that really has none."], "structure": {"cell": {"a": 5.502, "b": 7.485, "c": 5.167}, "sites": [["Lu", "4c", 0.0716, 0.25, 0.479], ["Cr", "4a", 0, 0, 0], ["O", "4c", 0.4566, 0.25, 0.6185], ["O", "8d", 0.1952, 0.5597, 0.6893]], "relaxed_in": "r²SCAN+U (U = 1 eV on Cr)", "starting_structure": "a calculated one from the Materials Project"}, "values": {"conductivity_W_per_m_K": 8.1, "conductivity_by_axis_W_per_m_K": {"a": 8.9, "b": 7.3, "c": 8.0}, "isotopically_pure_conductivity_W_per_m_K": 8.1, "conductivity_in_100_nm_grains_W_per_m_K": 4.6, "conductivity_by_axis_within_one_100_nm_grain_W_per_m_K": {"a": 4.8, "b": 4.3, "c": 4.6}, "frequency_below_which_heat_is_carried_in_100_nm_grains_cm-1": {"50%": 77, "90%": 311}, "percent_of_heat_by_the_lowest_three_branches_in_100_nm_grains": 57, "lattice_thermal_diffusivity_mm2_per_s": 2.7, "isochoric_heat_capacity_MJ_per_m3_K": 2.95, "heat_carriers": {"median_free_path_nm": 81, "median_speed_km_per_s": 3.0, "median_lifetime_ps": 24, "percent_of_heat_capacity_that_carries_half_the_heat": 0.42}, "frequency_below_which_heat_is_carried_cm-1": {"50%": 61, "90%": 260}, "percent_of_heat_by_frequency_cm-1": {"0 to 50": 34, "50 to 100": 45, "100 to 150": 5, "150 to 200": 1, "200 to 250": 4, "250 to 300": 5, "300 to 350": 3, "over 350": 4}, "percent_of_heat_by_branch": {"1": 26, "2": 21, "3": 29, "4": 3, "5": 1, "6": 0, "7 to 60": 20}, "modes_that_carry_the_most_heat": [{"branch": 3, "at": "q = (1/7, 0, 0)", "equivalent_wavevectors": 2, "frequency_cm-1": 57, "speed_km_per_s": 6.1, "lifetime_ps": 60, "percent_of_heat": 7.1}, {"branch": 3, "at": "q = (0, 0, 1/9)", "equivalent_wavevectors": 2, "frequency_cm-1": 44, "speed_km_per_s": 5.9, "lifetime_ps": 74, "percent_of_heat": 6.2}, {"branch": 3, "at": "q = (1/7, 1/5, 0)", "equivalent_wavevectors": 4, "frequency_cm-1": 77, "speed_km_per_s": 5.3, "lifetime_ps": 25, "percent_of_heat": 3.7}, {"branch": 3, "at": "q = (0, 1/5, 0)", "equivalent_wavevectors": 2, "frequency_cm-1": 53, "speed_km_per_s": 5.3, "lifetime_ps": 40, "percent_of_heat": 3.6}, {"branch": 1, "at": "q = (1/7, 0, 1/9)", "equivalent_wavevectors": 4, "frequency_cm-1": 37, "speed_km_per_s": 3.1, "lifetime_ps": 73, "percent_of_heat": 3.6}, {"branch": 3, "at": "q = (1/7, 0, 1/9)", "equivalent_wavevectors": 4, "frequency_cm-1": 73, "speed_km_per_s": 5.7, "lifetime_ps": 20, "percent_of_heat": 3.2}, {"branch": 3, "at": "q = (0, 1/5, 1/9)", "equivalent_wavevectors": 4, "frequency_cm-1": 66, "speed_km_per_s": 5.0, "lifetime_ps": 25, "percent_of_heat": 3.1}, {"branch": 1, "at": "q = (1/7, 1/5, 1/9)", "equivalent_wavevectors": 8, "frequency_cm-1": 47, "speed_km_per_s": 2.9, "lifetime_ps": 34, "percent_of_heat": 2.7}], "heat_capacity_weighted_anharmonic_linewidth_percent_of_frequency": 1.5, "cubic_forces_at_classical_thermal_displacements_percent_of_harmonic": 14, "four_phonon_percent_of_heat_carrying_phonons_scattering": 11, "tunnelling_percent_of_conductivity": 4}, "ground_state": {"method": "r²SCAN+U", "program": "dft", "energy_above_hull_meV_per_atom": 0, "magnetic_order": "antiferromagnetic"}, "notes_on_the_results": {"notes": ["The conductivity would be 13% higher without four-phonon scattering, and unchanged in the relaxation-time approximation.", "Our own correction for the longest sound waves, which phono3py's mesh samples poorly, gives 19% of the conductivity.", "The grains' walls are taken to scatter every phonon. The conductivity in grains includes 0.34 W/(m K) of tunnelling, which was calculated again with the walls' scattering added to the modes' widths. The values by axis within one grain include tunnelling.", "Tunnelling isn't calculated again for the mean values without four-phonon scattering and with one isotope of each element, but is held at 0.34 W/(m K).", "By the fitted force constants, the lowest optical mode at Γ is 80 cm⁻¹, moving the atoms mostly along b, with 84% of its kinetic energy on Lu and 11% on O (11% on O2); and the lowest mode of the waves that double the cell, at q = (0, 1/2, 0), is 67 cm⁻¹, moving the atoms mostly along c, with 74% of its kinetic energy on Lu, 13% on O and 12% on Cr. A mode can be low because its atoms are heavy, so these shares needn't show which atom is held most loosely.", "A separate calculation of its harmonic spectrum, by frozen waves, found no imaginary mode at its own wavevectors."]}, "run_times": {"this_property": ["Drawing of randomly displaced supercells: 2 s on 4 vCPUs (AMD EPYC).", "r²SCAN+U single point, 74 runs (spin-polarised): from 14 s (60 atoms, 6 k-points) to 67 s (100 atoms, 2×2×2 k-mesh) on 16 vCPUs, summing to 42 min.", "PBEsol+U single point (20 atoms, 54 k-points, spin-polarised): 19 s on 4 vCPUs (AMD EPYC).", "PBEsol+U single point (20 atoms, 200 k-points, spin-polarised): 19 s on 16 vCPUs (AMD EPYC).", "PBEsol+U relaxation (20 atoms, 54 k-points, spin-polarised, 5 steps): 13 s on 16 vCPUs (AMD EPYC).", "PBEsol+U single point with band energies, 2 runs (20 atoms, 200 k-points, spin-polarised): 28 s (bands at 56 k-points) and 32 s (bands at 101 k-points) on 16 vCPUs (AMD EPYC).", "PBEsol+U DFPT permittivity and Born charges with their ground state (20 atoms, 72 k-points, further k-points of its own for the field's response, spin-polarised): 1.7 min on 16 vCPUs (AMD EPYC).", "phono3py and FourPhonon, phonon Boltzmann transport with three-phonon scattering and randomly sampled four-phonon processes, after a fit of force constants to given forces (20 atoms, 315 three-phonon q-points): 4.9 min on 16 vCPUs (AMD EPYC).", "Together these used 13 vCPU-hours."]}}